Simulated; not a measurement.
{"formula": "HfAg", "space_group": "P4/nmm", "property": "relaxed structure and ground state", "method": {"name": "optB88-vdW", "program": "VASP 6.6.1", "in_general": "The crystal is relaxed with density functional theory in VASP, a plane-wave PAW code, using optB88-vdW, a nonlocal van der Waals functional, with spin. DFT starts from a learned potential's guess (PET-MAD or PET-OMat) where that lies near the starting structure, and from the starting structure too where the guess goes far. A few collinear magnetic orders are tried wherever a moment survives, and the relaxation keeps the starting symmetry unless such an order lowers it. All this is at 0 K, for perfectly ordered crystals, without zero-point energy, spin–orbit coupling or a Hubbard U. VASP gives the energies, forces and stresses, and our own optimiser moves the atoms and the cell, with the stress corrected for the finite cutoff."}, "structure": {"origin_choice": 2, "cell": {"a": 3.429, "c": 6.616}, "sites": [["Hf", "2c", 0.25, 0.25, 0.1399], ["Ag", "2c", 0.25, 0.25, 0.6169]], "relaxed_in": "optB88-vdW", "starting_structure": "a calculated one from the Materials Project", "before_relaxation": {"space_group": "P4/nmm", "origin_choice": 2, "cell": {"a": 3.422, "c": 6.572}, "sites": [["Hf", "2c", 0.25, 0.25, 0.1415], ["Ag", "2c", 0.25, 0.25, 0.6159]]}}, "values": {"volume_Å3_per_atom": 19.44, "density_g_per_cm3": 12.23, "formation_energy_eV_per_atom": -0.133, "band_gap_eV": 0.0, "magnetic_order": "none"}, "notes_on_the_results": {"notes": ["Relaxed HfAg: space group P4/nmm, 4 atoms in the primitive cell, 19.44 Å³ per atom, 12.23 g/cm³", "Neighbours: Hf has 6 Ag (4 at 2.91, 1 at 3.16 and 1 at 3.46 Å) and 8 Hf (4 at 3.05 and 4 at 3.43 Å). Ag has 4 Ag at 2.88 Å and 6 Hf (4 at 2.91, 1 at 3.16 and 1 at 3.46 Å) [4 more Ag at 3.43 Å].", "Formation energy: −0.133 eV per atom, from hcp Hf (space group P6_3/mmc) and fcc Ag (space group Fm-3m).", "Magnetism: no moments. No lower state came from starting with parallel or opposed spins.", "Band gap (optB88-vdW): none, so it is a metal. The density of states at the Fermi level, averaged over about 0.1 eV, is 0.54 per eV per atom."]}, "run_times": {"this_calculation": ["VASP, optB88-vdW single point, 10 runs (light settings): from 23 s (4 atoms, 294 k-points) to 2.8 min (8 atoms, 150 k-points, spin-polarised) on 16 vCPUs, summing to 12 min.", "The learned potential PET-OMat, finite-difference Hessian to precondition DFT's relaxation, 2 runs (4 atoms): 13 s each on 4 vCPUs (AMD EPYC).", "VASP, optB88-vdW relaxation, 2 runs (4 atoms): 2.2 min (294 k-points, 6 steps) and 2.7 min (1,440 k-points, 3 steps) on 16 vCPUs.", "VASP, optB88-vdW single point with band energies (4 atoms, 512 k-points, bands at 158 k-points): 66 s on 16 vCPUs (Intel Xeon).", "Together these used 4.7 vCPU-hours."]}}